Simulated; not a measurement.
{"formula": "Tl2ReCl4F2", "space_group": "C2/m", "property": "band gap", "method": {"name": "HSE06, without phonons or spin–orbit coupling", "program": "dft", "known_error": "In our one test on a magnet of a 4d or 5d metal HSE06's gap was about 2 eV wider than the measured one, and in 44 magnetic insulators of 3d metals it missed by 0.7 eV on average."}, "notes": ["Whether the gap is direct is judged in the zone of the magnetic cell, which is twice as large as the crystal's primitive cell and folds its bands.", "Excitations within a partly filled d shell can absorb light far below this gap.", "Spin–orbit coupling, which is left out, may change this gap.", "The remaining notes are on the crystal's structure and ground state.", "The magnetic orders were compared without spin–orbit coupling, which is strong on Re, and can change which is lowest.", "r²SCAN+rVV10 can choose the wrong magnetic order, or give one to a crystal that really has none."], "values": {"band_gap_eV": 2.7, "gap_type": "indirect", "least_direct_gap_eV": 2.85, "band_gap_with_spin_orbit_eV": null}, "structure": {"cell": {"a": 10.998, "b": 6.823, "c": 5.532, "beta": 100.7}, "sites": [["Tl", "4i", 0.3288, 0, 0.6856], ["Re", "2a", 0, 0, 0], ["Cl", "8j", 0.0974, 0.2459, 0.8045], ["F", "4i", 0.1421, 0, 0.2716]], "relaxed_in": "r²SCAN+rVV10", "starting_structure": "a calculated one from the Alexandria database"}, "ground_state": {"method": "r²SCAN+rVV10", "program": "dft", "energy_above_hull_meV_per_atom": 27, "band_gap_eV": 1.54, "band_gap_with_spin_orbit_eV": 1.39, "magnetic_order": "antiferromagnetic"}, "notes_on_the_results": {"notes": ["HSE06 with spin–orbit coupling isn't set up here for magnets. The change that the coupling makes in r²SCAN+rVV10 would leave a gap of 2.55 eV, but what it does to this partly filled shell there needn't hold in HSE06."]}, "run_times": {"this_property": ["HSE06 single point with band energies (18 atoms, 18 k-points, bands at 9 k-points, spin-polarised): 41 s on 16 vCPUs (Intel Xeon)."]}}